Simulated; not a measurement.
{"material": "amorphous C₅₂H₃₇Si₁₁ at 1.723 g/cm³", "nominal_atomic_percent": {"C": 52.0, "H": 37.0, "Si": 11.0}, "how_its_cells_were_made": "Learned potentials (NEPs) cooled 6 melts of about 135 atoms (starting temperature 3600 to 3900 K) at 7.8 to 34 K/ps, at the stated density. Of several coolings of each, the amorphous one of lowest energy was annealed by the learned potential PET-MAD. The amorphous ones were 5 from NEP89. VASP, in r²SCAN+rVV10 without spin, then relaxed each glass's atoms at 0 K. Springs hindered gas molecules from forming while it was hot. The density is an input. So fast a quench leaves far more dangling bonds than a real film has, and the composition may really crystallise or unmix.", "remarks": ["Some of these results are doubtful; see the notes after them."], "cell": "Number 5 of 5. One cell's values scatter about the glass's.", "atoms_in_the_cell": {"C": 70, "H": 50, "Si": 15}, "structure": {"method": "A learned potential's quench, last relaxed in r²SCAN+rVV10 by our DFT code.", "cubic_cell_side_angstrom": 10.815, "positions_angstrom": {"C": [[10.13, 5.33, 10.7], [0.66, 7.32, 9.94], [8.35, 0.9, 6.09], [6.38, 1.56, 4.84], [8.6, 5.56, 10.47], [7.15, 10.24, 0.91], [3.13, 9.91, 8.57], [1.02, 3.59, 8.96], [1.94, 9.3, 9.24], [0.9, 10.18, 9.65], [7.11, 7.57, 5.56], [4.52, 3.58, 3.14], [5.23, 0.0, 3.32], [9.15, 1.93, 0.91], [10.61, 9.58, 10.37], [7.71, 3.42, 5.77], [9.03, 4.12, 5.41], [3.04, 0.53, 8.12], [6.09, 8.11, 3.5], [4.98, 7.02, 7.88], [6.64, 8.65, 4.69], [2.34, 4.54, 1.54], [5.01, 3.64, 0.25], [7.47, 1.95, 5.63], [7.03, 0.72, 1.62], [9.58, 3.26, 0.98], [5.79, 9.54, 0.7], [7.97, 1.69, 1.72], [4.37, 5.05, 6.62], [7.68, 2.83, 2.68], [9.52, 10.44, 0.12], [5.42, 2.84, 10.07], [5.71, 1.0, 2.27], [5.3, 4.02, 6.45], [5.56, 6.58, 10.26], [4.54, 6.51, 6.7], [1.08, 5.09, 8.88], [1.82, 7.94, 9.36], [8.03, 10.24, 10.44], [9.66, 1.14, 6.55], [1.69, 4.89, 2.67], [0.32, 8.47, 6.77], [10.81, 1.6, 10.0], [7.97, 10.34, 5.91], [0.34, 5.97, 9.84], [6.13, 0.21, 4.5], [10.56, 8.23, 10.57], [8.34, 7.86, 6.39], [9.82, 1.08, 0.03], [6.84, 10.01, 5.09], [1.91, 4.44, 4.1], [3.9, 7.38, 5.67], [0.15, 3.02, 9.89], [10.15, 9.57, 6.59], [2.79, 1.58, 1.46], [6.67, 4.25, 6.14], [0.96, 0.74, 9.38], [8.83, 9.29, 6.31], [5.13, 6.19, 9.04], [10.55, 0.1, 6.67], [4.24, 0.86, 7.25], [7.74, 5.18, 0.61], [1.89, 2.79, 8.22], [10.3, 3.84, 10.79], [10.24, 6.89, 3.83], [2.01, 1.34, 8.54], [2.83, 3.39, 7.35], [1.3, 1.57, 1.72], [3.05, 4.71, 7.03], [7.7, 9.01, 9.57]], "H": [[4.09, 8.43, 5.9], [2.81, 7.27, 5.79], [0.75, 2.49, 1.59], [8.33, 2.63, 3.55], [6.29, 7.31, 6.22], [9.43, 4.64, 6.29], [0.53, 9.64, 4.09], [2.15, 5.37, 8.91], [4.98, 1.06, 1.47], [5.16, 0.81, 7.85], [2.61, 7.32, 8.96], [0.78, 0.31, 6.86], [0.94, 4.14, 4.53], [3.41, 9.31, 7.71], [9.5, 10.2, 1.19], [2.01, 5.05, 0.64], [6.97, 5.29, 6.25], [7.38, 7.61, 1.03], [5.1, 10.12, 0.08], [4.22, 0.32, 3.62], [8.59, 8.47, 9.27], [2.36, 5.54, 7.08], [9.16, 7.18, 6.14], [2.56, 9.82, 5.3], [8.12, 7.64, 7.44], [7.68, 9.59, 1.62], [0.76, 5.39, 7.87], [6.29, 3.06, 9.45], [4.01, 9.84, 9.24], [7.2, 9.33, 8.66], [9.79, 3.39, 5.12], [7.78, 0.32, 9.86], [8.31, 6.0, 9.51], [0.06, 7.86, 7.64], [9.84, 7.79, 4.3], [0.42, 6.71, 4.23], [0.92, 5.63, 2.57], [5.11, 8.09, 7.99], [0.81, 0.68, 1.37], [2.21, 5.32, 4.68], [1.32, 8.86, 6.9], [10.0, 2.15, 6.75], [4.89, 1.91, 9.84], [4.37, 0.06, 6.51], [3.16, 0.76, 0.84], [10.3, 5.71, 0.91], [0.33, 7.81, 5.9], [9.72, 7.83, 0.31], [4.79, 5.16, 8.91], [10.36, 7.13, 2.77]], "Si": [[5.15, 5.31, 3.02], [6.54, 8.06, 10.71], [5.87, 5.27, 0.69], [8.54, 4.3, 2.03], [3.17, 3.04, 4.31], [3.66, 3.24, 1.48], [4.15, 2.53, 6.41], [4.12, 7.22, 3.78], [5.03, 9.21, 2.38], [9.01, 5.46, 3.93], [5.98, 2.51, 3.29], [6.91, 6.44, 3.99], [2.23, 1.21, 3.27], [2.0, 9.83, 3.91], [2.82, 8.36, 2.29]]}}, "density": {"method": "It's an input.", "g_per_cm3": 1.72}, "pressure": {"method": "The static pressure at that density, in r²SCAN+rVV10 by our DFT code.", "known_error": "It was within 1.5 GPa of VASP's in 19 films. It depends on the quench, and isn't a prediction of a deposited film's stress.", "gpa": 3.2}, "thermal_conductivity": {"method": "Calculated by the harmonic theory of Allen and Feldman, in r²SCAN+rVV10 without spin, by our plane-wave PAW DFT code. That relaxed the cell's atoms again at its volume, to 0.003 eV/Å, and found its force constants by perturbation theory, at 500 eV and the k-point (¼, ¼, ¼). They were interpolated to 4×4×4 wavevectors, with the long-ranged forces of the Born charges. A mode's diffusivity sums its couplings to the others by the heat flux, and we gave that sum's delta function a Gaussian's standard deviation of 2.2 meV, which is four spacings of the lower half of the modes. The modes have Bose–Einstein statistics, and the structure is frozen at every temperature. Anharmonicity, the long free paths of sound waves, any electrons' heat and a film's interfaces are left out.", "known_error": "It failed its check, and can read far too low. For 17 films of silicon nitride, silicon and carbon at room temperature, it gave a median 0.7 of the measured value, and 0.4 to 1.0 for eight in ten. It told them apart no better than one constant does. Hydrogenated silicon came out at a third of the measured value, and a bulk diamond-like carbon at under a tenth. Three carbon films read 0.8 to 1.5 at room temperature, and 0.4 to 0.9 at 100 K.", "at_300_k_w_per_m_k": 0.711, "along_x_y_and_z_at_300_k_w_per_m_k": [0.548, 1.06, 0.527], "by_temperature_w_per_m_k": {"100 K": 0.314, "150 K": 0.455, "200 K": 0.563, "250 K": 0.647, "300 K": 0.711, "400 K": 0.801, "500 K": 0.859, "600 K": 0.897}}, "dielectric_response": {"method": "Perturbation theory in r²SCAN+rVV10 by our DFT code, on a shifted 2×2×2 mesh, with the ions' part from the harmonic modes at Γ. One soft mode can dominate that part in a cell.", "known_error": "These weren't checked against measurements, and defect levels in a quenched cell's gap can inflate them. In 16 cells the electronic constant was a median 7% above that of a method in VASP, and the static one 11%.", "electronic_dielectric_constant": 6.19, "static_dielectric_constant": 6.99, "mean_born_charges_e": {"C": -0.28, "H": -0.02, "Si": 1.38}}, "notes_on_the_results": {"remarks": ["1 of the 6 melts ended with crystallites or stacked layers, and is left out.", "The cells together hold free molecules, which a real film might lose: 2 CH4."]}, "run_times": ["r²SCAN+rVV10 relaxation, perturbation theory with a field and Allen–Feldman sums in our DFT code (135 atoms): 818 s on 16 vCPUs (AMD EPYC)."]}